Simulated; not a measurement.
{"formula": "VSe2", "space_group": "P-3m1", "property": "a calculation that gave no result", "of": {"calculation": "a search for hops corrected by DFT", "settings": {"ion": "Se", "by": "vacancy", "directions": 3}}, "method": {"name": "a search for hops corrected by DFT, for the crystal as relaxed in r²SCAN+rVV10", "program": "UPET 0.3.1, and the DFT code"}, "notes": ["The remaining notes are on the crystal's structure and ground state.", "Without a U, r²SCAN+rVV10 can turn an insulating sulfide or selenide with moments into a metal, as r²SCAN did GaV₄S₈ in our tests, though most such metals had no gap in HSE06 either.", "r²SCAN+rVV10 can give a metal moments that are too large, or that the real one lacks, and can choose the wrong order."], "caution": "The crystal's structure or ground state is in some doubt; see the notes after the results.", "structure": {"cell": {"a": 3.407, "c": 6.127}, "sites": [["V", "1a", 0, 0, 0], ["Se", "2d", "1/3", "2/3", 0.2498]], "relaxed_in": "r²SCAN+rVV10", "starting_structure": "a calculated one from the Materials Project"}, "ground_state": {"method": "r²SCAN+rVV10", "program": "dft", "energy_above_hull_meV_per_atom": 11, "magnetic_order": "ferromagnetic", "kind_of_order_is_decided_in_this_method": false}, "notes_on_the_results": {"notes": ["No barrier is given for Se by vacancies in all three directions, since DFT didn't settle the saddle in 10 steps from the learned potential's structure. The search ran in the learned potential PET-OMat, in a supercell of 54 atoms that repeats every 10.2 Å, with the crystal's lattice held. The vacancy is neutral, since the crystal is a metal. Energies are counted from the vacancy's lowest form, and the potential's values, with the same correction for the cell's size, are in brackets. Those values and all of the potential's other figures below come from structures that the potential relaxed and DFT didn't. The hop calculated in r²SCAN+rVV10 is one of 4.99 Å, with its saddle at 2.64 eV (1.93). DFT's steps broke off before they had settled the saddle at 2.64 eV, so that energy is only the last step's, and is no result. The potential's own energies, on structures that it relaxed and DFT didn't, give 1.93 eV. Taken as they stand, DFT's give a path in all three directions at 2.64 eV, which includes −0.08 eV for the cell's size, from structures that the potential relaxed and DFT didn't. That figure comes from a run that broke down, so it is no result. The path also needs 1 other kind of hop, with a lower saddle, which only the potential calculated. In the supercell the potential has 1.11 eV for the saddle that limits its own easiest path, and on the same structures, with no atom moved, a second potential, MACE-MPA-0, has 0.96 eV.", "The remaining notes are on the crystal's structure and ground state.", "Another structure of this formula, one built by analogy with a form of TaSe₂, in space group R3m, lies 5 meV per atom below the crystal.", "The magnetic order is undecided, since the lowest states are too close to rank with confidence."]}, "run_times": {"this_calculation": ["The learned potential PET-OMat, relaxations and nudged elastic bands for a vacancy's hops, then single points of the smaller cell in MACE-MPA-0 (53 atoms, at least 4 paths, minima and saddles relaxed again with 323 atoms): 4.9 min on 16 vCPUs (Intel Xeon).", "The learned potential PET-OMat, finite-difference Hessian to precondition DFT's steps, 2 runs (53 atoms): 38 to 40 s each on 4 vCPUs (AMD EPYC).", "r²SCAN+rVV10 single point, 19 runs (53 atoms, 4×4×4 k-mesh, spin-polarised): 3.6 to 8.0 min each on 16 vCPUs, summing to 1.8 h.", "Together these used 30 vCPU-hours."]}}